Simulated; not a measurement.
{"material": "CaGaN", "space_group": "P4/nmm (129)", "method": "Plane-wave PAW DFT in our DFT code, on a perfect, fully ordered crystal, which may really be disordered, or stable only at another pressure or temperature. The main method, r²SCAN, relaxed it at 0 K within its space group, and searched its primitive cell for a lower electronic or magnetic state. Its Fermi surface is in r²SCAN, PBEsol, LAK (the meta-GGA of Lebeda, Aschebrock and Kümmel), HSE06 and r²SCAN with spin–orbit coupling, all from that structure and any moments, with no further search. Spin–orbit coupling is left out unless it's named. The interpolated bands were cut into sheets at a row of energies, for a thermal mean at 295 K, and Chambers's formula was summed over the electrons' semiclassical orbits on them, without magnetic breakdown. Except in any section on phonons, the scattering isn't calculated. Every state is assumed to have either the same mean free path λ or the same relaxation time, whose size then cancels from the weak-field Hall coefficient.", "definitions": "The Hall tensor R is that of E = (R B) × J, and is negative for electrons. Its mean is a third of its trace. The Hall density is 1/|eR|, from that mean, and counts the carriers only for a single round pocket. ρλ is the resistivity times an equal path, and its mean is that of the mean conductivity. The Hall mobility is the size of the mean R over the mean resistivity, so in an anisotropic metal it mixes directions. It's left out where the anisotropy is extreme, or puts it above the mobility for every choice of axes. The ballistic conductance is per area of the named plane. x lies along a, y in the plane of a and b, and z at right angles to both.", "tests": "Our tests, as shares of a Hall tensor's largest component (or of 0.5e-10 m³/C, if that is more), for assumed scattering: in the main method, finer meshes and sheets moved about 4,000 metals' tensors at 0 K by a median 0.3%, about one in 100 by over 10%, and the worst by 56%. Our own sum over the triangles stands in for the orbits where the usual sheets failed, where ρλ differs over tenfold between directions, or where the tensors at 0 and 295 K lie very far apart. In PBEsol, VASP with BoltzTraP2 repeated 131 cells of up to 8 atoms within a median 2.5% for equal paths and 5% for equal times, though a tenth were over about 20% off, and the worst 73%. The finer settings moved the mean transverse magnetoresistance at 100 T nm by a median 0.3% of itself and up to 20%, where it's over 0.001%. HSE06's k-mesh is twice as coarse as the others', and neither it nor the phonons' meshes were tested.", "lab_check": "Our Hall coefficients missed their lab check, which was fixed beforehand for equal paths. In 15 nonmagnetic compounds at room temperature, two of them silicides and none an aluminide, the main method's differed from the measured ones by a median 59%, with one sign wrong, and 5 of 14 elements' signs were wrong too. For equal times the compounds' differed by 57%, with no sign wrong. With the phonons' own scattering they differed by 39%, with no sign wrong, in the 14 that gave a value. Most of the measurements are of films or were read off figures, and three doubtful ones were left out. Other studies of three of our worst misses, which we looked for only afterwards, differ from those used by up to tenfold and lie nearer to ours, so these figures may overstate our errors up to twofold.", "doubts": ["Some of these results are doubtful; see the notes after them."], "with_the_phonons'_scattering": "Its phonons weren't calculated, so its stability is unchecked too.", "Hall_coefficient_at_295_K_for_assumed_scattering_1e-10_m3_C": {"r²SCAN": {"equal_mean_free_paths": {"field along a": -8.61, "field along c": -1.37, "mean": -6.2}, "equal_relaxation_times": {"field along a": -10.5, "field along c": -0.483, "mean": -7.14}}, "PBEsol": {"equal_mean_free_paths": {"field along a": -9.18, "field along c": -1.06, "mean": -6.47}, "equal_relaxation_times": {"field along a": -10.3, "field along c": -0.437, "mean": -7.04}}, "LAK": {"equal_mean_free_paths": {"field along a": -8.17, "field along c": -1.47, "mean": -5.94}, "equal_relaxation_times": {"field along a": -10.2, "field along c": -0.676, "mean": -7.03}}, "HSE06": {"equal_mean_free_paths": {"field along a": -8.43, "field along c": -1.55, "mean": -6.14}, "equal_relaxation_times": {"field along a": -10.3, "field along c": -0.654, "mean": -7.07}}, "r²SCAN with spin–orbit coupling": {"equal_mean_free_paths": {"field along a": -8.67, "field along c": -1.38, "mean": -6.24}, "equal_relaxation_times": {"field along a": -10.5, "field along c": -0.463, "mean": -7.18}}}, "its_mean_for_equal_paths": {"sign": "All 5 methods with a value have it negative, though they share that assumption.", "range_across_methods_1e-10_m3_C": 0.53, "as_percent_of_their_mean_size": 8.6}, "from_that_mean": {"r²SCAN": {"sign": "as of electrons", "Hall_density_1e22_per_cm3": 1.01, "Hall_density_per_atom": 0.16, "Hall_mobility_for_each_nm_of_path_cm2_V_s": 2.45}, "PBEsol": {"sign": "as of electrons", "Hall_density_1e22_per_cm3": 0.965, "Hall_density_per_atom": 0.153, "Hall_mobility_for_each_nm_of_path_cm2_V_s": 2.57}, "LAK": {"sign": "as of electrons", "Hall_density_1e22_per_cm3": 1.05, "Hall_density_per_atom": 0.167, "Hall_mobility_for_each_nm_of_path_cm2_V_s": 2.4}, "HSE06": {"sign": "as of electrons", "Hall_density_1e22_per_cm3": 1.02, "Hall_density_per_atom": 0.161, "Hall_mobility_for_each_nm_of_path_cm2_V_s": 2.43}, "r²SCAN with spin–orbit coupling": {"sign": "as of electrons", "Hall_density_1e22_per_cm3": 1.0, "Hall_density_per_atom": 0.159, "Hall_mobility_for_each_nm_of_path_cm2_V_s": 2.46}}, "by_band_in_r²SCAN_for_equal_paths": {"about": "The bands near the Fermi level, upwards in energy, but for those with next to no part. Two that a screw axis sticks together on a face of the zone count as one.", "bands": [{"percent_of_the_conductivity": 36.8, "part_of_the_mean_Hall_coefficient_1e-10_m3_C": 0.904}, {"percent_of_the_conductivity": 63.2, "part_of_the_mean_Hall_coefficient_1e-10_m3_C": -7.1}]}, "magnetoresistance": {"about": "The rise of the resistivity in a field, in % and to no finer than 0.001, for equal paths. It depends only on the field times the path. A mean is over fields and currents along x, y and z. These values have no lab check.", "transverse_mean": {"r²SCAN": {"100 T nm": 0.44, "1000 T nm": 23.0}, "PBEsol": {"100 T nm": 0.41, "1000 T nm": 20.0}, "LAK": {"100 T nm": 0.46, "1000 T nm": 24.0}, "HSE06": {"100 T nm": 0.45, "1000 T nm": 24.0}, "r²SCAN with spin–orbit coupling": {"100 T nm": 0.82, "1000 T nm": 28.0}}, "longitudinal_mean": {"r²SCAN": {"100 T nm": 0.12, "1000 T nm": 3.4}, "PBEsol": {"100 T nm": 0.12, "1000 T nm": 3.9}, "LAK": {"100 T nm": 0.12, "1000 T nm": 3.2}, "HSE06": {"100 T nm": 0.12, "1000 T nm": 3.1}, "r²SCAN with spin–orbit coupling": {"100 T nm": 0.13, "1000 T nm": 3.4}}, "in_r²SCAN_at_100_T_nm": {"field along x": {"current along x": 0.099, "current along y": 0.075, "current along z": 0.64}, "field along y": {"current along x": 0.075, "current along y": 0.099, "current along z": 0.64}, "field along z": {"current along x": 0.59, "current along y": 0.59, "current along z": 0.15}}}, "Fermi_surface": {"r²SCAN": {"rho_lambda_1e-16_ohm_m2": {"along a": 18.4, "along c": 99.9, "mean": 25.2}, "mean_speed_1e5_m_s": 9.21, "ballistic_conductance_1e15_S_m2": {"(001)": 0.131, "(100)": 0.351, "(110)": 0.363, "(101)": 0.32, "(111)": 0.347}}, "PBEsol": {"rho_lambda_1e-16_ohm_m2": {"along a": 18.9, "along c": 73.1, "mean": 25.2}, "mean_speed_1e5_m_s": 8.68, "ballistic_conductance_1e15_S_m2": {"(001)": 0.153, "(100)": 0.345, "(110)": 0.358, "(101)": 0.315, "(111)": 0.344}}, "LAK": {"rho_lambda_1e-16_ohm_m2": {"along a": 17.7, "along c": 122.0, "mean": 24.8}, "mean_speed_1e5_m_s": 9.45, "ballistic_conductance_1e15_S_m2": {"(001)": 0.121, "(100)": 0.362, "(110)": 0.373, "(101)": 0.329, "(111)": 0.356}}, "HSE06": {"rho_lambda_1e-16_ohm_m2": {"along a": 18.0, "along c": 132.0, "mean": 25.2}, "mean_speed_1e5_m_s": 10.6, "ballistic_conductance_1e15_S_m2": {"(001)": 0.114, "(100)": 0.356, "(110)": 0.367, "(101)": 0.324, "(111)": 0.35}}, "r²SCAN with spin–orbit coupling": {"rho_lambda_1e-16_ohm_m2": {"along a": 18.5, "along c": 99.2, "mean": 25.3}, "mean_speed_1e5_m_s": 9.18, "ballistic_conductance_1e15_S_m2": {"(001)": 0.132, "(100)": 0.349, "(110)": 0.363, "(101)": 0.318, "(111)": 0.347}}}, "at_0_K": {"Hall_coefficient_1e-10_m3_C": {"r²SCAN": {"equal_mean_free_paths": {"field along a": -8.46, "field along c": -1.39, "mean": -6.11}, "equal_relaxation_times": {"field along a": -10.5, "field along c": -0.481, "mean": -7.13}}}, "largest_change_of_a_component_with_finer_meshes_and_sheets_in_r²SCAN": {"equal_mean_free_paths": {"1e-10_m3_C": 0.027, "percent_of_the_largest_component": 0.3}, "equal_relaxation_times": {"1e-10_m3_C": 0.036, "percent_of_the_largest_component": 0.3}}}, "copper_calculated_likewise": {"Hall_coefficient_at_295_K_1e-10_m3_C": {"with_the_phonons'_scattering": {"r²SCAN": -0.399, "PBEsol": -0.389, "RPBE": -0.477}, "equal_mean_free_paths": {"r²SCAN": -0.357, "PBEsol": -0.358, "LAK": -0.35, "HSE06": -0.375}, "equal_relaxation_times": {"r²SCAN": -0.452, "PBEsol": -0.453, "LAK": -0.444, "HSE06": -0.472}}, "transverse_magnetoresistance_at_100_T_nm_percent": {"r²SCAN": 0.027, "PBEsol": 0.027, "LAK": 0.027, "HSE06": 0.028}}, "structure_in_r²SCAN": {"conventional_cell": {"lengths_A": [3.5616, 3.5616, 7.5064], "angles_deg": [90.0, 90.0, 90.0]}, "primitive_vectors_A": [[3.5616, 0.0, 0.0], [0.0, 3.5616, 0.0], [0.0, 0.0, 7.5064]], "fractional_sites": [["Ca", 0.5, 0.0, 0.1488], ["Ca", 0.0, 0.5, 0.8512], ["Ga", 0.5, 0.0, 0.5823], ["Ga", 0.0, 0.5, 0.4177], ["N", 0.5, 0.0, 0.8277], ["N", 0.0, 0.5, 0.1723]]}, "notes_on_the_results": {"doubts": ["In r²SCAN its ρλ differs 5.4-fold between directions, so a polycrystal's Hall coefficient can lie far from this mean."]}, "run_times": ["r²SCAN relaxation of the crystal, with a search for lower electronic states, in our DFT code (6 atoms): 224 s on 32 vCPUs (Intel Xeon).", "r²SCAN Fermi sheets at 295 K, with their orbits in a magnetic field, in our DFT code (6 atoms): 43 s on 16 vCPUs (Intel Xeon).", "r²SCAN Fermi sheets at 0 K, with their orbits in a magnetic field, in our DFT code, 2 runs (6 atoms): 7 to 55 s each on 16 vCPUs (AMD EPYC, Intel Xeon).", "PBEsol Fermi sheets at 295 K, with their orbits in a magnetic field, in our DFT code (6 atoms): 15 s on 16 vCPUs (Intel Xeon).", "LAK Fermi sheets at 295 K, with their orbits in a magnetic field, in our DFT code (6 atoms): 11 s on 16 vCPUs (AMD EPYC).", "HSE06 Fermi sheets at 295 K, with their orbits in a magnetic field, in our DFT code (6 atoms): 80 s on 16 vCPUs (Intel Xeon).", "r²SCAN with spin–orbit coupling Fermi sheets at 295 K, with their orbits in a magnetic field, in our DFT code (6 atoms): 41 s on 16 vCPUs (AMD EPYC)."]}